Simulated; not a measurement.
{"formula": "GeO2", "space_group": "P4_2/mnm", "property": "the elastic constants, and the bulk, shear and Young's moduli", "method": {"name": "small strains, starting from the crystal as relaxed in optB86b-vdW", "program": "VASP 6.6.1", "run_in": "optB86b-vdW", "as_run": ["VASP strained the relaxed crystal, in optB86b-vdW."], "by_quantity": ["bulk modulus: optB86b-vdW, Hill's mean"], "in_general": "The cell is strained slightly along each independent direction, its atoms are relaxed, and the elastic constants are read from the stresses, in the ground state's own method and magnetic order. The moduli are Hill's means for a dense polycrystal at 0 K. They say how a perfect crystal gives at first, and nothing of when it yields or breaks. Our DFT code, VASP or ABINIT gives the forces and stresses, and our own scripts fit the constants to them. Outside our DFT code they also relax the atoms, and they correct VASP's stress for its cutoff."}, "notes": ["VASP strained the relaxed crystal, in optB86b-vdW."], "structure": {"cell": {"a": 4.444, "c": 2.896}, "sites": [["Ge", "2a", 0, 0, 0], ["O", "4f", 0.3063, 0.3063, 0]], "relaxed_in": "optB86b-vdW", "starting_structure": "a measured one from the Crystallography Open Database"}, "values": {"bulk_modulus_in_GPa": 222, "shear_modulus_in_GPa": 127, "Young's_modulus_in_GPa": 321}, "notes_on_the_results": {"notes": ["Elastic constants in GPa (atoms relaxed under strains of about 1%, x along a and y in the plane of a and b): C₁₁ = 279, C₁₂ = 171, C₁₃ = 160, C₃₃ = 519, C₄₄ = 139, C₆₆ = 240.", "A polycrystal, by Hill's mean: bulk modulus 222 GPa, shear modulus 127 GPa, Young's modulus 321 GPa, Poisson's ratio 0.26."]}, "run_times": {"this_calculation": ["The learned potential PET-OMat, finite-difference Hessian to precondition DFT's relaxation, 5 runs (6 atoms): 8 to 13 s each on 4 vCPUs (AMD EPYC), summing to 56 s.", "VASP, optB86b-vdW relaxation in a fixed cell for the elastic constants, 5 runs (6 atoms, 300 k-points): from 29 s (2 steps) to 1.9 min (4 steps) on 16 vCPUs, summing to 5.8 min.", "Together these used 96 vCPU-minutes."]}}